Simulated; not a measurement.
{"formula": "CoRhF6", "space_group": "P-1", "property": "shifts of the vibrations at Γ with pressure", "method": {"name": "harmonic modes at Γ, from force constants by displacements in r²SCAN+U, in cells with 1% less and more volume, with the shape and atoms relaxed, in the same magnetic order", "program": "The DFT code, with our own scripts for the modes and their slopes", "known_error": "We haven't tested a magnet's slopes against measurement, but in 14 insulators without moments, half of 62 measured slopes, all under 10 cm⁻¹ per GPa, were met within 0.4."}, "notes": ["A Grüneisen parameter is −d ln ν/d ln V, and a slope is that times the frequency over the bulk modulus, both at zero pressure and 0 K.", "In our tests, two codes' Grüneisen parameters differed by up to 0.15 for lines above 170 cm⁻¹, and mostly by up to 0.4 for those from 90 to 150, and none under 90 was compared. For a line near 90 cm⁻¹ that pressure softens fast, they were −5.9 and −4.4.", "Polar modes are taken at their transverse frequencies.", "The cell's angles change too, so the axes' changes needn't add up to the volume's.", "The remaining notes are on the crystal's structure and ground state.", "r²SCAN+U can choose the wrong magnetic order, or give one to a crystal that really has none.", "With a U, an order of the d orbitals can distort a crystal far more than it really does."], "caution": "The crystal's structure or ground state is in some doubt; see the notes after the results.", "values": {"highest_mode_slope_cm-1_per_GPa": 4.5, "highest_mode_gruneisen_parameter": 0.28, "least_gruneisen_parameter_of_modes_from_50_cm-1": -0.15, "modes": [{"frequency_cm-1": 148, "symmetry": "Ag", "allowed_in": "Raman", "gruneisen_parameter": 2.6, "slope_cm-1_per_GPa": 10.6, "kinetic_energy_and_motion": "F 100%"}, {"frequency_cm-1": 150, "symmetry": "Ag", "allowed_in": "Raman", "gruneisen_parameter": 2.3, "slope_cm-1_per_GPa": 9.5, "kinetic_energy_and_motion": "F 100%"}, {"frequency_cm-1": 187, "symmetry": "Au", "allowed_in": "infrared", "gruneisen_parameter": 0.22, "slope_cm-1_per_GPa": 1.2, "kinetic_energy_and_motion": "F 68%, Co 29%"}, {"frequency_cm-1": 195, "symmetry": "Au", "allowed_in": "infrared", "gruneisen_parameter": 0.53, "slope_cm-1_per_GPa": 2.9, "kinetic_energy_and_motion": "Co 53%, F 44%"}, {"frequency_cm-1": 211, "symmetry": "Au", "allowed_in": "infrared", "gruneisen_parameter": 0.21, "slope_cm-1_per_GPa": 1.3, "kinetic_energy_and_motion": "F 81%, Co 18%"}, {"frequency_cm-1": 226, "symmetry": "Ag", "allowed_in": "Raman", "gruneisen_parameter": 1.88, "slope_cm-1_per_GPa": 11.9, "kinetic_energy_and_motion": "F 100%"}, {"frequency_cm-1": 229, "symmetry": "Au", "allowed_in": "infrared", "gruneisen_parameter": 0.14, "slope_cm-1_per_GPa": 0.9, "kinetic_energy_and_motion": "F 39%, Co 37%, Rh 24%"}, {"frequency_cm-1": 241, "symmetry": "Au", "allowed_in": "infrared", "gruneisen_parameter": 0.24, "slope_cm-1_per_GPa": 1.6, "kinetic_energy_and_motion": "F 46%, Co 31%, Rh 23%"}, {"frequency_cm-1": 254, "symmetry": "Ag", "allowed_in": "Raman", "gruneisen_parameter": 1.01, "slope_cm-1_per_GPa": 7.1, "kinetic_energy_and_motion": "F 100%"}, {"frequency_cm-1": 272, "symmetry": "Au", "allowed_in": "infrared", "gruneisen_parameter": 0.37, "slope_cm-1_per_GPa": 2.8, "kinetic_energy_and_motion": "F 67%, Rh 25%"}, {"frequency_cm-1": 279, "symmetry": "Ag", "allowed_in": "Raman", "gruneisen_parameter": 0.71, "slope_cm-1_per_GPa": 5.6, "kinetic_energy_and_motion": "F 100%"}, {"frequency_cm-1": 294, "symmetry": "Ag", "allowed_in": "Raman", "gruneisen_parameter": 0.84, "slope_cm-1_per_GPa": 6.9, "kinetic_energy_and_motion": "F 100%"}, {"frequency_cm-1": 345, "symmetry": "Au", "allowed_in": "infrared", "gruneisen_parameter": 1.21, "slope_cm-1_per_GPa": 11.7, "kinetic_energy_and_motion": "F 75%, Co 18%; stretches Co–F"}, {"frequency_cm-1": 361, "symmetry": "Au", "allowed_in": "infrared", "gruneisen_parameter": 0.91, "slope_cm-1_per_GPa": 9.2, "kinetic_energy_and_motion": "F 72%, Co 16%; stretches Co–F"}, {"frequency_cm-1": 389, "symmetry": "Au", "allowed_in": "infrared", "gruneisen_parameter": 0.69, "slope_cm-1_per_GPa": 7.5, "kinetic_energy_and_motion": "F 61%, Co 23%, Rh 16%; stretches Co–F"}, {"frequency_cm-1": 514, "symmetry": "Ag", "allowed_in": "Raman", "gruneisen_parameter": 0.19, "slope_cm-1_per_GPa": 2.8, "kinetic_energy_and_motion": "F 100%; stretches Rh–F"}, {"frequency_cm-1": 530, "symmetry": "Ag", "allowed_in": "Raman", "gruneisen_parameter": 0.24, "slope_cm-1_per_GPa": 3.6, "kinetic_energy_and_motion": "F 100%; stretches Rh–F"}, {"frequency_cm-1": 554, "symmetry": "Au", "allowed_in": "infrared", "gruneisen_parameter": 0.3, "slope_cm-1_per_GPa": 4.7, "kinetic_energy_and_motion": "F 75%, Rh 24%; stretches Rh–F"}, {"frequency_cm-1": 554, "symmetry": "Ag", "allowed_in": "Raman", "gruneisen_parameter": -0.15, "slope_cm-1_per_GPa": -2.4, "kinetic_energy_and_motion": "F 100%; stretches Rh–F"}, {"frequency_cm-1": 566, "symmetry": "Au", "allowed_in": "infrared", "gruneisen_parameter": 0.26, "slope_cm-1_per_GPa": 4.1, "kinetic_energy_and_motion": "F 75%, Rh 25%; stretches Rh–F"}, {"frequency_cm-1": 574, "symmetry": "Au", "allowed_in": "infrared", "gruneisen_parameter": 0.28, "slope_cm-1_per_GPa": 4.5, "kinetic_energy_and_motion": "F 75%, Rh 25%; stretches Rh–F"}], "bulk_modulus_GPa": 36, "percent_change_of_axes_for_1_percent_of_volume": {"a": 0.48, "b": 0.5, "c": 0.18}}, "structure": {"cell": {"a": 4.939, "b": 4.99, "c": 5.335, "alpha": 62.79, "beta": 62.55, "gamma": 60.72}, "sites": [["Co", "1a", 0, 0, 0], ["Rh", "1h", 0.5, 0.5, 0.5], ["F", "2i", 0.1134, 0.7377, 0.7444], ["F", "2i", 0.2597, 0.5972, 0.2551], ["F", "2i", 0.3981, 0.1069, 0.7483]], "relaxed_in": "r²SCAN+U (U = 2.3 eV on Co)", "starting_structure": "a calculated one from the Open Quantum Materials Database"}, "ground_state": {"method": "r²SCAN+U", "program": "dft", "energy_above_hull_meV_per_atom": 0, "magnetic_order": "antiferromagnetic", "kind_of_order_is_decided_in_this_method": false}, "notes_on_the_results": {"notes": ["A separate calculation of its harmonic spectrum, by frozen waves, found no imaginary mode at its own wavevectors.", "The remaining notes are on the crystal's structure and ground state.", "The crystal's relaxation began in space group R-3 with 8 atoms in the primitive cell, and didn't keep that symmetry.", "The crystal has moments on Rh, which has no U, and in our tests on such compounds so narrow a gap in r²SCAN+U was typically a seventh of HSE06's.", "The ground state leaves out spin–orbit coupling, which is strong on Rh, and can change or remove the moments, and with them the order and any gap."]}, "run_times": {"this_property": ["r²SCAN+U relaxation in a fixed cell, 9 runs (16 atoms, 200 k-points, spin-polarised): from 29 s (1 step) to 70 s (6 steps) on 16 vCPUs (AMD EPYC), summing to 7.5 min.", "r²SCAN+U finite-difference Γ-point phonons with their ground state, 3 runs (16 atoms, 200 k-points, spin-polarised): 7.1 to 22 min each on 16 vCPUs, summing to 46 min.", "Together these used 14 vCPU-hours."]}}